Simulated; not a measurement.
{"formula": "CeRu2P2", "space_group": "I4/mmm", "property": "surface energy and work function", "of": {"face": "(0 0 1)", "terminations": ["P, with 2 Ru at 1.19 Å beneath it as cut", "Ce, with P at 1.26 Å beneath it as cut"]}, "method": {"name": "r²SCAN on a slab", "program": "dft"}, "notes": ["The cut breaks 24.3 Ce–P (3.14 Å), 24.3 Ce–Ru (3.18 Å) and 6.1 P–P (2.52 Å) bonds per nm², for the two new faces together.", "The slab's two sides differ, so its energy and stress are their means, and any pair of numbers is in the order of the terminations.", "The slab is bare and stoichiometric. A learned potential (PET-OMat) chose its cut and starting positions, from which r²SCAN relaxed it, with its middle held.", "The remaining notes are on the crystal's structure and ground state.", "r²SCAN leaves the 4f electron of trivalent Ce at the Fermi level, which can make an insulator a metal. A partly filled 4f shell has several states in r²SCAN, and a calculation can end in one that is up to 0.1 eV per atom above the lowest.", "r²SCAN can give a metal moments that are too large, or that the real one lacks, and can choose the wrong order."], "caution": "Some of these results are doubtful; see the notes after them.", "structure": {"cell": {"a": 4.059, "c": 9.802}, "sites": [["Ce", "2a", 0, 0, 0], ["Ru", "4d", 0, 0.5, 0.25], ["P", "4e", 0, 0, 0.3714]], "relaxed_in": "r²SCAN", "starting_structure": "a calculated one from the Materials Project", "slab": {"atoms": 15, "thickness_A": 14.7, "surface_cell": {"a": 4.06, "b": 4.06, "gamma": 90.0}}}, "values": {"mean_surface_energy_J_per_m2": null, "work_function_eV": null}, "ground_state": {"method": "r²SCAN", "program": "dft", "energy_above_hull_meV_per_atom": 0, "magnetic_order": "ferromagnetic", "kind_of_order_is_decided_in_this_method": false}, "notes_on_the_results": {"notes": ["Those differ slightly, which adds to the error of any difference between the runs, and can by itself fail a check.", "The slab, or the cell that it's set against, may not have kept the crystal's state of spins and orbitals. So its figures are unreliable, and none is given as a value.", "The remaining notes are on the crystal's structure and ground state.", "Learned potentials relaxed some other structures of this formula and put them higher, and DFT didn't calculate them, so one may still be lower.", "The magnetic order is undecided, since the lowest states are too close to rank with confidence."], "on_the_method": {"known_error": "None applies, since it gives no value."}}, "run_times": {"this_property": ["The learned potential PET-OMat, first guess at the structure, which DFT may not use (5 atoms): 9 s on 4 vCPUs (AMD EPYC).", "The learned potential PET-OMat, screening and relaxations of candidate slabs, 3 runs (at most 96 atoms): from 29 s (1 face) to 2.1 min (13 faces) on 16 vCPUs, summing to 3.2 min.", "r²SCAN relaxation in a fixed cell, 2 runs (spin-polarised, cell with vacuum): 3.0 min (15 atoms, 81 k-points, 6 steps) and 9.6 min (30 atoms, 49 k-points, 5 steps) on 16 vCPUs (AMD EPYC).", "r²SCAN single point (15 atoms, 196 k-points, spin-polarised, cell with vacuum): 2.3 min on 16 vCPUs (AMD EPYC).", "r²SCAN single point (30 atoms, 100 k-points, spin-polarised, cell with vacuum): 50 min on 32 vCPUs (Intel Xeon).", "r²SCAN single point, 5 runs (spin-polarised): from 11 s (5 atoms, 14×14×14 k-mesh) to 2.2 min (25 atoms, 98 k-points, cell with vacuum) on 16 vCPUs (AMD EPYC), summing to 4.2 min.", "r²SCAN single point (5 atoms, 2,548 k-points, spin-polarised): 97 s on 4 vCPUs (AMD EPYC).", "r²SCAN relaxation in a fixed cell, 2 runs (spin-polarised, cell with vacuum): 46 s (15 atoms, 81 k-points, 6 steps) and 2.6 min (25 atoms, 45 k-points, 8 steps) on 16 vCPUs (AMD EPYC).", "Together these used 34 vCPU-hours.", "These runs were for 4 cuts of its faces together."]}}